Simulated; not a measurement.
{"formula": "LaNiNb2N4", "space_group": "Cmcm", "property": "band gap", "method": {"name": "HSE06, without phonons or spin–orbit coupling", "program": "dft", "known_error": "In our tests HSE06 closed several narrow gaps, of up to 0.3 eV, and an optical one of 0.75 eV. A zero can also be false where the real crystal has a lower symmetry."}, "notes": ["The calculation keeps the crystal's symmetry, so it could miss a gap that needs orbitals or charges to order, or atoms to pair."], "values": {"band_gap_eV": 0.0}, "structure": {"cell": {"a": 3.239, "b": 10.733, "c": 10.805}, "sites": [["La", "4c", 0, 0.1039, 0.25], ["Ni", "4c", 0, 0.8357, 0.25], ["Nb", "8f", 0, 0.3687, 0.0563], ["N", "4a", 0, 0, 0], ["N", "4c", 0, 0.4386, 0.25], ["N", "8f", 0, 0.2703, 0.6068]], "relaxed_in": "r²SCAN", "starting_structure": "a calculated one from the Alexandria database"}, "ground_state": {"method": "r²SCAN", "program": "dft", "energy_above_hull_meV_per_atom": 65, "band_gap_eV": 0.0, "magnetic_order": "none"}, "run_times": {"this_property": ["HSE06 single point with band energies (16 atoms, 96 k-points, bands at 8 k-points): 23 s on 16 vCPUs (AMD EPYC).", "HSE06 single point (16 atoms, 96 k-points): 47 s on 16 vCPUs (Intel Xeon).", "Together these used 19 vCPU-minutes."]}}